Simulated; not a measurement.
{"material": "amorphous Ge₂₇As₂₀Te₅₃", "family": "selector and phase-change alloys", "design": {"base": "Te", "second": "Ge", "second_percent": 27, "third": "As", "third_percent": 20, "fourth": null, "fourth_percent": 0}, "nominal_atomic_percent": {"As": 20.0, "Ge": 27.0, "Te": 53.0}, "method": "One cell of this glass, which learned potentials quenched from the melt and DFT then relaxed. One cell's values scatter about the glass's. The melts were cooled under a load, which was chosen to bring six trial glasses near their measured densities. So fast a quench leaves more disorder than a real glass has, and the composition may really crystallise or unmix. VASP then calculated the cells in r²SCAN+rVV10 at one k-point, without spin. A cell counts as relaxed if no force is over 0.15 eV/Å. A learned potential proposes how the ions follow a strain or a field, and directions in which it slides are pinned. That can leave one cell's modulus a fifth too high. The moduli are Voigt's averages, an upper bound. Neighbours are counted within 0.4 Å of the sum of their covalent radii but not across four-membered rings, and their means are over the atoms. The mean bond length averages each kind of bond's median. The formation energy is from the elements' crystals and molecules, whose runs had their own cutoff and k-meshes, with no correction. The electrons' responses are plain r²SCAN's. The spectrum is of independent electrons on a finer mesh, with the empty bands raised by HSE06's shift. Tauc's line is fitted where α is 100,000 to 400,000 per cm. The index is at 1550 nm, from that spectrum alone. The index leaves out the defects' absorption, below the Tauc gap or under 0.25 eV in r²SCAN. A nearly gapless cell's index can be a fifth from the others'.", "check_against_measurements": {"summary": "Against measurements on chalcogenide films and glasses, this method's mean error, and its root-mean-square error in a change, were: density 3% low and 4% (32 cases, and 1 with no value); Young's modulus 14% low and 20% (32 cases); index 7% high and 11% (18 cases); dielectric constant κ 4% high and 24% (8 cases, and 2 with no value); Tauc gap 22% low and 29% (27 cases). Over amorphous materials of all sorts, they were 1% high and 2% for 50 bond lengths, and 1% high and 13% for 53 coordination numbers. Between like materials the Tauc gap did no better than predicting no change. There were too few cases to judge dielectric constant κ. No formation energy or thermal conductivity was compared.", "properties": {"density": {"bar": "met", "least_change_taken_as_resolved": "10%"}, "Young's modulus": {"bar": "missed, with an error in a change of 20%, against a bar of 13% and 44% for predicting no change", "least_change_taken_as_resolved": "22%"}, "refractive index": {"bar": "missed, with an error in a change of 11%, against a bar of 3.5% and 22% for predicting no change", "least_change_taken_as_resolved": "13%"}, "mean bond length": {"bar": "missed, with an error in a change of 2.7% among films, against a bar of 2% and 22% for predicting no change", "least_change_taken_as_resolved": "4%"}, "mean coordination number": {"bar": "missed, with an error in a change of 13% (15% among films), against a bar of 10% and 69% for predicting no change", "least_change_taken_as_resolved": "17%"}}, "failed": {"Tauc gap, between like materials": "an error in a change of 29%, against a bar of 9% and 24% for predicting no change"}}, "atoms_in_the_cell": {"As": 20, "Ge": 27, "Te": 53}, "density_g_per_cm3": 5.221, "youngs_modulus_gpa": 21.121, "mean_coordination": 2.72, "mean_bond_length_angstrom": 2.617, "formation_energy_ev_per_atom": 0.06, "bulk_modulus_gpa": 15.761, "shear_modulus_gpa": 8.272, "failures": [], "structure_from_the_learned_potential": {"cubic_cell_side_angstrom": 14.647, "positions_angstrom": {"As": [[6.026, 4.362, 8.041], [6.15, 5.789, 0.555], [2.915, 10.951, 10.261], [4.977, 2.809, 9.701], [6.321, 10.268, 3.849], [4.907, 9.621, 9.707], [3.082, 1.734, 8.481], [13.086, 1.371, 6.707], [8.521, 2.774, 12.714], [8.797, 0.266, 1.045], [11.195, 1.906, 8.238], [2.81, 13.654, 14.202], [0.483, 8.913, 9.034], [0.85, 12.331, 13.514], [8.973, 2.704, 1.366], [8.693, 2.375, 10.285], [11.049, 5.037, 3.696], [6.767, 1.083, 9.468], [3.886, 7.711, 3.269], [4.81, 9.588, 1.968]], "Ge": [[1.237, 8.868, 0.392], [12.81, 8.5, 9.962], [10.788, 10.883, 4.184], [7.193, 5.5, 2.709], [8.304, 7.982, 10.763], [11.967, 12.226, 7.303], [13.796, 14.018, 12.872], [11.906, 9.666, 14.129], [2.614, 13.865, 1.984], [1.84, 1.216, 13.756], [0.671, 6.643, 8.188], [7.52, 11.99, 2.576], [12.016, 8.301, 6.707], [9.759, 2.483, 6.249], [10.529, 0.348, 4.93], [4.459, 11.552, 4.872], [1.351, 3.877, 6.163], [9.711, 9.16, 7.484], [6.369, 0.119, 0.616], [4.459, 7.739, 12.413], [0.083, 1.714, 0.801], [6.133, 10.411, 7.664], [3.921, 6.094, 1.406], [7.776, 4.582, 9.79], [3.576, 13.984, 8.226], [0.701, 5.051, 2.521], [10.893, 5.913, 11.949]], "Te": [[9.838, 7.917, 13.241], [7.14, 2.142, 7.026], [14.071, 4.2, 0.44], [11.986, 12.689, 11.551], [9.557, 6.192, 1.915], [8.974, 11.24, 6.06], [14.394, 11.321, 0.982], [12.515, 0.526, 0.132], [4.212, 13.19, 10.641], [3.05, 3.976, 2.598], [0.361, 7.65, 2.773], [14.52, 3.14, 8.219], [13.543, 7.526, 14.547], [2.577, 6.316, 13.828], [12.892, 5.917, 7.434], [11.093, 3.528, 12.894], [2.333, 11.636, 3.325], [0.828, 0.784, 3.101], [11.147, 2.458, 2.826], [14.143, 9.881, 6.841], [3.732, 2.974, 13.458], [7.971, 11.918, 10.053], [6.715, 8.346, 0.542], [5.901, 6.687, 4.608], [8.005, 14.211, 4.032], [0.522, 1.122, 11.534], [2.235, 6.315, 6.144], [12.595, 12.689, 4.645], [4.717, 0.627, 2.575], [6.915, 5.72, 11.902], [5.755, 1.151, 12.912], [1.441, 12.907, 7.113], [11.613, 8.436, 4.158], [7.201, 2.971, 3.28], [9.516, 5.13, 5.853], [9.11, 0.21, 13.003], [3.348, 2.223, 5.941], [14.098, 3.752, 4.391], [3.843, 7.107, 9.798], [9.825, 11.132, 1.795], [13.441, 6.483, 11.66], [13.409, 10.311, 11.941], [9.995, 14.221, 7.771], [10.041, 5.884, 9.423], [6.312, 12.214, 0.253], [6.57, 10.111, 11.719], [10.198, 10.205, 9.838], [7.377, 7.95, 7.871], [3.689, 9.702, 6.532], [1.687, 5.056, 10.011], [5.35, 13.602, 6.321], [2.847, 9.959, 12.696], [13.861, 14.027, 8.341]]}}, "structure_relaxed_by_dft": {"cubic_cell_side_angstrom": 14.814, "positions_angstrom": {"As": [[6.032, 4.509, 8.177], [6.276, 6.02, 0.577], [3.042, 10.836, 10.217], [5.01, 2.908, 9.823], [6.416, 10.475, 3.887], [5.116, 9.529, 9.88], [3.107, 1.812, 8.581], [13.23, 1.372, 6.827], [8.421, 2.795, 12.795], [8.887, 0.395, 1.001], [11.294, 1.905, 8.339], [2.864, 13.65, 14.414], [0.444, 8.969, 9.267], [0.89, 12.367, 13.661], [9.058, 2.876, 1.309], [8.731, 2.443, 10.363], [11.182, 5.116, 3.733], [6.794, 1.181, 9.491], [3.961, 7.931, 3.271], [4.893, 9.848, 2.0]], "Ge": [[1.218, 8.813, 0.332], [12.912, 8.606, 10.178], [11.005, 11.138, 4.261], [7.304, 5.662, 2.728], [8.424, 8.111, 10.779], [12.041, 12.435, 7.418], [13.94, 14.06, 13.15], [12.054, 9.633, 14.372], [2.668, 13.937, 2.034], [1.868, 1.04, 13.945], [0.577, 6.724, 8.303], [7.675, 12.218, 2.65], [12.196, 8.424, 6.711], [9.837, 2.504, 6.337], [10.576, 0.359, 4.911], [4.566, 11.721, 5.014], [1.335, 3.947, 6.203], [9.905, 9.289, 7.516], [6.457, 0.126, 0.541], [4.443, 7.738, 12.495], [0.157, 1.582, 0.839], [6.231, 10.48, 7.828], [4.024, 6.258, 1.442], [7.818, 4.683, 9.922], [3.564, 14.181, 8.328], [0.751, 4.999, 2.46], [10.84, 5.99, 12.131]], "Te": [[9.917, 8.14, 13.356], [7.177, 2.303, 7.081], [14.384, 4.065, 0.344], [12.117, 12.743, 11.807], [9.713, 6.283, 1.925], [9.17, 11.396, 6.132], [14.711, 11.292, 0.998], [12.693, 0.488, 0.253], [4.071, 13.202, 10.714], [3.183, 4.125, 2.7], [0.248, 7.568, 2.688], [14.666, 3.152, 8.238], [13.683, 7.426, 14.645], [2.651, 6.292, 14.031], [12.989, 6.03, 7.423], [10.956, 3.604, 13.139], [2.406, 11.781, 3.522], [0.949, 0.772, 3.156], [11.189, 2.555, 2.82], [14.257, 10.047, 7.114], [3.744, 2.863, 13.684], [8.24, 12.111, 10.232], [6.718, 8.603, 0.477], [5.989, 6.907, 4.599], [8.007, 14.424, 4.111], [0.504, 0.972, 11.733], [2.194, 6.409, 6.279], [12.846, 12.905, 4.825], [4.825, 0.494, 2.557], [7.032, 5.875, 12.053], [5.674, 1.013, 12.972], [1.41, 13.29, 7.076], [11.772, 8.678, 4.161], [7.198, 3.102, 3.169], [9.604, 5.13, 5.841], [9.286, 0.317, 13.191], [3.373, 2.315, 6.041], [14.296, 3.756, 4.373], [3.812, 6.913, 9.915], [10.025, 11.445, 1.881], [13.43, 6.465, 11.799], [13.564, 10.342, 12.21], [10.043, 14.433, 7.846], [10.118, 5.969, 9.557], [6.667, 12.368, 0.202], [6.747, 10.365, 11.782], [10.413, 10.306, 9.912], [7.596, 8.072, 7.832], [3.867, 9.802, 6.643], [1.607, 5.11, 10.126], [5.427, 13.78, 6.495], [2.738, 9.929, 12.688], [14.006, 14.202, 8.463]]}}, "run_times": ["melt and quench on a learned NEP in LAMMPS, and an anneal on PET-MAD-S 1.6, 6 runs (100 atoms): 1,000 to 1,031 s each on 4 vCPUs (AMD EPYC).", "r²SCAN+rVV10 relaxation in VASP, 6 runs (100 atoms): 686 to 1,293 s each on 16 vCPUs (AMD EPYC, Intel Xeon).", "r²SCAN response to a field in VASP, 4 runs (100 atoms): 1,810 to 5,411 s each on 16 vCPUs (AMD EPYC, Intel Xeon).", "r²SCAN+rVV10 force constants in VASP, 4 runs (100 atoms): 479 to 985 s each on 16 vCPUs (AMD EPYC, Intel Xeon).", "r²SCAN+rVV10 elastic constants in VASP, 6 runs (100 atoms): 703 to 1,953 s each on 16 vCPUs (AMD EPYC, Intel Xeon).", "HSE06 levels in VASP, 4 runs (100 atoms): 159 to 347 s each on 16 vCPUs (AMD EPYC, Intel Xeon).", "r²SCAN optical spectrum in VASP, 4 runs (100 atoms): 376 to 577 s each on 16 vCPUs (AMD EPYC, Intel Xeon)."]}